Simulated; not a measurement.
{"formula": "Ta2VSn", "space_group": "Ama2", "property": "magnetic moments under pressure", "method": {"name": "r²SCAN, from cells of slightly less and more volume with the shape and atoms relaxed, at 0 K", "program": "dft", "known_error": "In our tests of r²SCAN on three strongly magnetic metals, the net moment's fall with pressure was within 12% of the measured one in two of them, but three times too small in YFe₂, and in 29 crystals whose d ln m/d ln V was 1 or more, another meta-GGA found no magnetic order in half, and typically differed by a factor of two in the rest."}, "notes": ["The values leave out spin–orbit coupling.", "The remaining notes are on the crystal's structure and ground state.", "r²SCAN puts grey tin, the reference for Sn, about 0.1 eV per atom too far below white tin, the metal (against the real difference in Mehl et al., arXiv:2010.07168). So a metal's formation energy can be about 0.1 eV too high for each Sn atom, as our fit to measured intermetallics also finds, with a wide scatter. That changes its energy above the hull only where elemental Sn is a competing phase.", "r²SCAN can give a metal moments that are too large, or that the real one lacks, and can choose the wrong order."], "caution": "The crystal's structure or ground state is in some doubt; see the notes after the results.", "values": {"log_moment_slope_with_log_volume": 4.32, "hydrostatic_bulk_modulus_GPa": 169}, "structure": {"cell": {"a": 5.233, "b": 7.304, "c": 7.367}, "sites": [["Ta", "4a", 0, 0, 0], ["Ta", "4b", 0.25, 0.1218, 0.364], ["V", "4b", 0.25, 0.3687, 0.1124], ["Sn", "4b", 0.25, 0.2393, 0.7415]], "relaxed_in": "r²SCAN", "starting_structure": "a calculated one from the Open Quantum Materials Database"}, "ground_state": {"method": "r²SCAN", "program": "dft", "energy_above_hull_meV_per_atom": 47, "magnetic_order": "antiferromagnetic", "kind_of_order_is_decided_in_this_method": false}, "notes_on_the_results": {"notes": ["With 2% less and more volume (steps of 0.02 in ln V), and the shape and atoms relaxed, in the same magnetic order, the pressure changes by +3.53 and −3.23 GPa, which is a bulk modulus of 169 GPa. Each 1% of volume changes a by 0.33%, b by 0.36% and c by 0.32%.", "The integral of the spin density's size, which is 0.39 μB per atom, changes by −8.79% when squeezed and by +8.47% when stretched, so d ln m/d ln V is 4.32.", "The remaining notes are on the crystal's structure and ground state.", "The magnetic order is undecided, since the lowest states are too close to rank with confidence.", "In its magnetic order, a distortion shifts atoms by up to 0.01 Å, which is averaged out in the structure that is given."]}, "run_times": {"this_property": ["r²SCAN relaxation in a fixed cell, 6 runs (32 atoms, 192 k-points, spin-polarised): from 4.9 min (3 steps) to 42 min (5 steps) on 16 vCPUs (Intel Xeon), summing to 77 min."]}}